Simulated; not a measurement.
{"formula": "TiGa3", "space_group": "I4/mmm", "property": "surface energy and work function", "of": {"face": "(1 0 1)", "terminations": ["Ga, with Ga at 0.86 Å and Ti at 1.73 Å beneath it as cut", "Ga, with Ti at 0.86 Å beneath it as cut"]}, "method": {"name": "r²SCAN on a slab", "program": "dft", "known_error": "In our r²SCAN tests, work functions were 0.2 eV too low on average and up to 0.7 (37 faces of 16 crystals), and five elements' mean surface energies within 21% of measurement; compounds' are untested."}, "notes": ["The surface stress is rough: in our test on one face of a metal, it went from 0.8 to 1.9 N/m with the mesh and the thickness.", "The cut breaks 33.6 Ga–Ga (2.66 to 2.88 Å) and 22.4 Ti–Ga (2.66 to 2.88 Å) bonds per nm², for the two new faces together.", "The slab's two sides differ, so its energy and stress are their means, and any pair of numbers is in the order of the terminations.", "The slab is bare and stoichiometric. A learned potential (PET-OMat) chose its cut and starting positions, from which r²SCAN relaxed it, with its middle held. A reconstruction may have been missed, and no other thickness was tried."], "values": {"mean_surface_energy_J_per_m2": 1.56, "work_function_eV": [4.38, 4.41], "mean_tensile_surface_stress_averaged_over_directions_N_per_m": 1.3, "outer_atoms_move_out_from_slab_middle_A": [{"Ga": -0.15}, {"Ga": -0.06}]}, "structure": {"cell": {"a": 3.761, "c": 8.733}, "sites": [["Ti", "2a", 0, 0, 0], ["Ga", "2b", 0, 0, 0.5], ["Ga", "4d", 0, 0.5, 0.25]], "relaxed_in": "r²SCAN", "starting_structure": "a measured one from the Crystallography Open Database", "slab": {"atoms": 20, "thickness_A": 17.3, "surface_cell": {"a": 3.76, "b": 5.11, "gamma": 111.6}}}, "ground_state": {"method": "r²SCAN", "program": "dft", "energy_above_hull_meV_per_atom": 0, "magnetic_order": "none"}, "notes_on_the_results": {"notes": ["Another cut of this face gives 1.39 J/m²."]}, "run_times": {"this_property": ["The learned potential PET-OMat, first guess at the structure, which DFT may not use (4 atoms): 8 s on 4 vCPUs (Intel Xeon).", "The learned potential PET-OMat, screening and relaxations of candidate slabs, 3 runs (at most 112 atoms): from 39 s (1 face) to 1.9 min (12 faces) on 16 vCPUs (AMD EPYC), summing to 3.3 min.", "r²SCAN relaxation in a fixed cell, 3 runs (cell with vacuum, 5 steps): from 21 s (28 atoms, 56 k-points) to 61 s (40 atoms, 40 k-points) on 16 vCPUs, summing to 2.2 min.", "r²SCAN relaxation in a fixed cell (16 atoms, 100 k-points, cell with vacuum, 4 steps): 59 s on 4 vCPUs (Intel Xeon Platinum 8488C).", "r²SCAN single point, 2 runs (cell with vacuum): 3 s (28 atoms, 121 k-points) and 5 s (40 atoms, 88 k-points) on one H100 GPU.", "r²SCAN single point, 5 runs: from 21 s (4 atoms, 15×15×15 k-mesh) to 85 s (4 atoms, 3,509 k-points) on 4 vCPUs, summing to 4.1 min.", "r²SCAN single point (20 atoms, 225 k-points, cell with vacuum): 52 s on 16 vCPUs (AMD EPYC).", "Together these used 2.1 vCPU-hours and 8 s of an H100.", "These runs were for 4 cuts of its faces together."]}}